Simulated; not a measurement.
{"formula": "ZrO(SeO4)", "space_group": "C2/c", "property": "spin–orbit splittings at the band edges", "method": {"name": "r²SCAN with spin–orbit coupling", "program": "dft", "known_error": "In our tests on 11 semiconductors with no atom heavier than tellurium, r²SCAN's split-off energies were typically 5% under the measured ones (in Carrier and Wei, arXiv:cond-mat/0403409), while its gaps are usually too narrow, and its spin splittings have had only one test against measurement (Sakano et al., arXiv:1205.3005)."}, "notes": ["The bands, and so the gap, were made self-consistent with spin–orbit coupling, with no atom moved.", "The crystal has an inversion, which with time reversal keeps every level twofold, so no band's spins are split.", "Coordinates of k are in the reciprocal axes of the conventional cell.", "The remaining notes are on the crystal's structure and ground state.", "The gap in r²SCAN is typically 20 to 30% too narrow, by our tests."], "values": {"r²SCAN_gap_without_the_coupling_eV": 3.2, "r²SCAN_gap_with_the_coupling_eV": 3.2, "valence_top_at": "near k = (0.37, 0.01, 0)", "conduction_bottom_at": "zone-boundary point k = (0, 1, 0)", "valence_spin_splitting_meV": 0, "valence_spin_splitting_coefficient_α_eV_Å": 0, "conduction_spin_splitting_meV": 0, "conduction_spin_splitting_coefficient_α_eV_Å": 0}, "structure": {"cell": {"a": 7.976, "b": 7.741, "c": 7.705, "beta": 119.19}, "sites": [["Zr", "4a", 0, 0, 0], ["Se", "4e", 0, 0.3872, 0.25], ["O", "4e", 0, 0.9394, 0.25], ["O", "8f", -0.0093, 0.2697, 0.067], ["O", "8f", 0.1888, 0.5109, 0.3402]], "relaxed_in": "r²SCAN", "starting_structure": "a calculated one from the Alexandria database"}, "ground_state": {"method": "r²SCAN", "program": "dft", "energy_above_hull_meV_per_atom": 65, "magnetic_order": "none"}, "notes_on_the_results": {"notes": ["Without the coupling, neither edge is a threefold level that lies clear of the other bands, so no split-off energy is given."]}, "run_times": {"this_property": ["r²SCAN+SOC single point with band energies (14 atoms, 45 k-points, with a search for the band edges): 5.2 min on 16 vCPUs (AMD EPYC)."]}}